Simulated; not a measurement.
{"formula": "LuN", "space_group": "Fm-3m", "property": "relaxed structure and formation energy", "method": {"name": "r²SCAN", "program": "dft", "known_error": "On compounds other than oxides and halides in our tests, it missed measured formation enthalpies by 0.06 eV per atom and volumes by 1.6% on average. Its competing phases and elements may have used one too. Put on one zero, their energies agreed within 0.13 meV per atom in nine of ten, but about one magnetic run in fifty ended in another state."}, "notes": ["A learned potential took the relaxation's first steps, and DFT finished it. No distortion of lower symmetry was looked for, except any that an order of spins or orbitals brings, so the crystal may be unstable against one.", "The hull is built from a list of measured and predicted phases of these elements, in the same method. Most of those were relaxed by a learned potential and then loosely by DFT, which in a few left the potential's cell as it was.", "The formation energy is relative to hcp Lu (ferromagnetic in r²SCAN, unlike the real metal; the moments lower that metal by about 25 meV per Lu atom) and N₂ molecules."], "caution": "Some of these results are doubtful; see the notes after them.", "values": {"formation_energy_eV_per_atom": -2.068, "energy_above_hull_meV_per_atom": 0, "cohesive_energy_eV_per_atom": 6.63, "band_gap_eV": 0.2, "gap_is_direct": false, "least_direct_gap_eV": 0.89, "density_g_per_cm3": 11.81, "volume_Å3_per_atom": 13.29, "magnetic_order": "none", "dimensions_of_bonding": 3, "is_polar": false, "nearest_neighbours_Å": {"Lu–N": 2.37}, "neighbours": {"Lu": "6 N at 2.37 Å and 12 Lu at 3.35 Å [LuN₆ octahedron]", "N": "6 Lu at 2.37 Å"}, "lowest_mixture_of_other_formulas": [{"formula": "Lu3N2", "space_group": "P-3m1", "share_of_atoms": 0.833, "formation_energy_eV_per_atom": -1.603, "structure_is_from": "Alexandria"}, {"formula": "N2", "space_group": "Pa-3", "share_of_atoms": 0.167, "formation_energy_eV_per_atom": -0.016, "structure_is_from": "the Materials Project"}], "energy_above_that_mixture_meV_per_atom": -730}, "measured": ["Measured at an unlisted temperature: a = 4.766 Å (Wyckoff, Crystal Structures, volume 1, 1963; COD 9008670). The relaxed volume is 1.8% smaller.", "The measured least direct gap is about 1.7 eV, at an unstated temperature, by optical spectroscopy, on a film (Devese et al., AIP Advances, 2022).", "The measured highest infrared-active phonon that isn't an LO mode is 273 cm⁻¹, by infrared spectroscopy (quoted by Markwitz et al., arXiv:2608.29994, 2026).", "Measured: band gap 1.6 eV (rock-salt).", "Measured: band gap 1.55 eV (rock-salt).", "Measured: density 11.6 g/cm³ (cubic, 298 K).", "Measured: density 11.59 g/cm³ (cubic, theoretical).", "Measured: formation enthalpy -339 kJ/mol (rock salt).", "Measured: formation enthalpy -72.2 kcal/mol (NaCl type).", "Measured: smallest direct gap 1.55 eV (optical absorption edge).", "Measured: smallest direct gap 1.6 eV (optical interband edge).", "Measured: volume 13.53 Å³/atom (diffraction)."], "structure": {"cell": {"a": 4.737}, "sites": [["Lu", "4a", 0, 0, 0], ["N", "4b", 0.5, 0.5, 0.5]], "relaxed_in": "r²SCAN", "before_relaxation": {"source": "a measured one from the Crystallography Open Database", "space_group": "Fm-3m", "cell": {"a": 4.766}, "sites": [["Lu", "4a", 0, 0, 0], ["N", "4b", 0.5, 0.5, 0.5]]}}, "notes_on_the_results": {"notes": ["With a gap as narrow as this crystal's, r²SCAN can put the wrong valley lowest, as it does in Ge.", "Through its 6 N, Lu shares edges with 12 Lu, and corners with 6 Lu (Lu–N–Lu 180°).", "Learned potentials relaxed some other structures of this formula and put them higher, and DFT didn't calculate them. The nearest is in space group P6_3/mmc, and is estimated to lie about 100 meV per atom higher.", "The relaxed crystal is itself among the listed phases, one from the Materials Project, and the Materials Project or the COD lists a sample in its space group.", "No moments survive from a start with parallel spins.", "The band gap is indirect, from Γ to X. The least direct gap lies at X.", "In r²SCAN, a gap as narrow as this crystal's is often half the real one, or less."]}, "run_times": {"relaxation_and_ground_state": ["r²SCAN single point, 5 runs (2 atoms): from 4 s (7×7×7 k-mesh, spin-polarised) to 5 s (432 k-points, light settings) on 4 vCPUs (Intel Xeon), summing to 24 s.", "r²SCAN relaxation (2 atoms, 9×9×9 k-mesh, 4 steps): 4 s on 4 vCPUs (Intel Xeon).", "r²SCAN single point with band energies, 2 runs (2 atoms, 9×9×9 k-mesh): 3 s (bands at 5 k-points) and 4 s (bands at 146 k-points) on 4 vCPUs (Intel Xeon).", "Together these used 2.3 vCPU-minutes."]}}